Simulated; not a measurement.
{"formula": "SrNiSn2", "space_group": "Cmcm", "property": "orbital make-up of the electronic states", "method": {"name": "r²SCAN, with Löwdin's projections of the states", "program": "our DFT code", "known_error": "In our tests on 61 crystals, our DFT code and VASP agreed within 0.05 eV on a centre and 1 point on a share nine times in ten, but another choice of orbitals often changes a share by 10 to 60% of itself, and typically moves a centre by 0.1 eV, or by 0.3 for an early metal's d and 0.7 for a metal's p."}, "notes": ["Our DFT code projects the states on free atoms' orbitals, made orthogonal by Löwdin's method, and our own script averages over energy, so counts and shares are approximate.", "A shell's centre is the mean energy of the middle 80% of its filled states, over all its element's atoms, and its marks are the means around their 10% and 90% points. Its count includes its share of the bonds, so a formally empty shell has one too.", "Energies are from the Fermi level, and states are counted down to −12 eV, or −17 for Sn 5s and Sn 5p. A shell may have gaps between its marks, so its centre is a mean and needn't be a level. Weight in a distant band can pull a mark far out, and the centre too.", "Densities of states are of both spins, and are converged to about 5%, except beside narrow peaks and in dips. Those at the Fermi level are averaged over about 0.1 eV, so beside a steep edge they take in its tail.", "The rest of the states lies in shells that aren't named, such as most elements' outer s, or in no orbital, as between the atoms. Most metals' empty p shells aren't projected on, so their neighbours' counts and shares take in part of that weight.", "The empty d shell of Sr is projected on for the shares, and not for the counts.", "The d shell of Sr is wide enough to take in part of the neighbours' states, so its weight at the Fermi level can be too high.", "These states are calculated without spin–orbit coupling, which would split Sn 5p."], "structure": {"cell": {"a": 4.618, "b": 18.568, "c": 4.544}, "sites": [["Sr", "4c", 0, 0.1092, 0.25], ["Ni", "4c", 0, 0.3175, 0.25], ["Sn", "4c", 0, 0.4528, 0.25], ["Sn", "4c", 0, 0.7485, 0.25]], "relaxed_in": "r²SCAN", "starting_structure": "a calculated one from the Materials Project"}, "values": {"filled_shells": {"Ni 3d": {"electrons_per_atom": 9.0, "centre_eV": -1.77, "lower_mark_eV": -2.8, "upper_mark_eV": -0.9}, "Sn 5s": {"electrons_per_atom": 1.5, "centre_eV": -7.48, "lower_mark_eV": -9.5, "upper_mark_eV": -3.4}, "Sn 5p": {"electrons_per_atom": 3.1, "centre_eV": -2.57, "lower_mark_eV": -6.1, "upper_mark_eV": -0.5}}, "states_at_the_fermi_level_per_eV_per_atom": 0.49, "mean_states_per_eV_per_atom_in_ranges_from_the_fermi_level": {"−1.5 to 0 eV": 0.81, "−0.3 to 0 eV": 0.54, "0 to 0.3 eV": 0.42, "0 to 1.5 eV": 0.34}, "shares_at_the_fermi_level_percent": {"Sn 5p": 41, "Ni 3d": 29, "Sr 4d": 19, "Sn 5s": 5, "the rest": 6}, "states_at_the_fermi_level_per_eV_per_atom_of_its_element": {"Sr 4d": 0.37, "Ni 3d": 0.56, "Sn 5s": 0.052, "Sn 5p": 0.4}}, "ground_state": {"method": "r²SCAN", "program": "our DFT code", "energy_above_hull_meV_per_atom": 0, "magnetic_order": "none"}, "notes_on_the_results": {"notes": ["Within 1.5 eV of the Fermi level the density of states, per eV and atom and averaged over about 0.1 eV, is highest (1.89) at the lower end of that range. Within 1.5 eV of the Fermi level it is lowest (0.22) at +1.35 eV."]}, "run_times": {"this_property": ["Our DFT code, r²SCAN single point with density of states, 2 runs (8 atoms, 8×8×8 k-mesh, 15×15×15 k-mesh for the density of states): 37 to 40 s each on 16 vCPUs (AMD EPYC).", "Of these, the runs added for the analysis of the shells (methods run: r²SCAN) used 11 vCPU-minutes.", "Of these, the runs added for the analysis of the Fermi level (methods run: r²SCAN) used 9.9 vCPU-minutes.", "A calculation may also rest on runs that weren't added for it."]}}